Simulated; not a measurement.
{"material": "Sb(0001) on HfO₂(−111) (baddeleyite structure)", "family": "metal films on oxides and halides", "design": {"metal": "Sb(0001)", "substrate": "HfO2(-111)"}, "interface": "Sb(0001) on HfO₂(−111) (baddeleyite structure)", "metal_structure": "α-arsenic", "model": "A clean film on a clean face, at 0 K. It is strained to a common cell with at least six of its atoms to a layer, and never to a smaller one or a multiple of that, even where the two lattices match, so it usually meets the face at many different sites. The work of adhesion is the work to part them, or twice the metal's surface energy if that is less. The contact angle follows from it by the Young–Dupré equation.", "method": "r²SCAN+rVV10 with PAW at 450 eV, in the DFT code. The learned potential PET-MAD searched for the face's reconstruction and the film's placing, and DFT relaxed the lowest that it found, with the ceramic's lower half held and the film's outer layers rigid. There is no dipole correction. Each material's crystal and surface energy, and an insulator's band edges, were calculated once beforehand, and aren't among this design's timed runs.", "check_against_measurements": {"summary": "The work of adhesion was compared with published wetting, mostly read at second hand (Harding 1970, Ogino 1973, Li 1992, Gladkikh 2015, and others). Nearly all is of liquid drops, whose works were divided by 0.78, the median ratio of the liquids' measured tensions to the calculated surface energies. On 46 pairs, changes were 0.73 J/m² off, against 0.84 for predicting none, but changes of substrate alone were no better than predicting none, and Fe, Co and Ni on silica came out about 1 J/m² too low. So the least change is supported only for a change of metal. A single contact angle, fitted to all pairs, does better, at 0.60. Pairs that reacted in the laboratory were left out, though some are allowed here, such as Ti on MgO. The angle was not scored, and the height and the barrier are unchecked. Three pairs that were found later, on Y₂O₃ and BaTiO₃, were missed by 0.4 to 0.6 J/m², and leave those figures nearly as they are. Only 16 of the listed crystals were compared, so the rest are unchecked, as are films of Sb, Bi and compounds.", "properties": {"work of adhesion": {"bar": "missed, with an error in a change of 0.73 J/m² where at most 0.45 was allowed, and 73% of signs right where 80% were needed", "least_change_taken_as_resolved": "0.8 J/m²"}}, "failed": {"a work of adhesion's change between two substrates": "an error in a change of 0.68 J/m², against a bar of 0.45 and 0.60 for predicting no change"}}, "work_of_adhesion_J_per_m2": 0.44, "work_to_part_J_per_m2": 0.44, "work_to_part_before_sides_relax_J_per_m2": 0.6, "work_to_part_by_PET_MAD_J_per_m2": 0.21, "given_back_as_sides_relax_J_per_m2": {"film": 0.04, "ceramic": 0.12}, "contact_angle_degrees": 63, "metal_surface_energy_J_per_m2": 0.3, "ceramic_surface_energy_mean_of_both_faces_J_per_m2": 1.49, "first_layer_above_highest_ceramic_atom_angstrom": 2.04, "first_layer_to_nearest_ceramic_atom": {"Sb–O": {"least_angstrom": 2.1, "mean_angstrom": 3.1, "film_atoms": 8, "film_atoms_near_the_least": 1, "near_means_within_angstrom": 0.35}, "Sb–Hf": {"least_angstrom": 3.11, "mean_angstrom": 3.48, "film_atoms": 8, "film_atoms_near_the_least": 3, "near_means_within_angstrom": 0.35}}, "in_the_top_angstrom_of_a_cell_of_the_bare_face": "4 O and 1 Hf", "area_angstrom2": 131.0, "film_principal_strains": [0.0659, -0.0532], "angle_as_laid_between_film_shortest_in_plane_bond_and_face_shortest_repeat_degrees": 21.1, "k_mesh": [4, 2, 1], "electron_barrier_with_HSE06_edges_eV": 2.01, "ceramic_HSE06_gap_on_its_mesh_eV": 5.71, "barrier_range_over_the_middle_atoms_eV": 0.97, "barrier_definition": "The bulk's HSE06 conduction edge, lined up on the electrostatic potential at the slab's middle atoms, less the slab's r²SCAN+rVV10 Fermi level. The range is the span of those atoms' line-ups. That span is between single sites of a thin, relaxed slab, and isn't the mean's error. In 173 test designs the innermost atoms alone moved the mean by at most about 0.25 eV.", "bulk_HSE06_and_r2SCAN_edges_seconds_on_16_CPUs": 60, "crystals": ["HfO₂ is indexed in P21/c, with a = 5.092 Å, b = 5.184 Å, c = 5.259 Å, β = 99.3°, as DFT relaxed it.", "Sb is indexed in R-3m, with a = 4.328 Å, c = 11.344 Å, as DFT relaxed it. It started from the Crystallography Open Database's entry 9009655, which PET-MAD relaxed first."], "structure_relaxed_by_PET_MAD": {"cell_angstrom": [[3.222, 6.513, 0.0], [-16.884, 6.513, 0.0], [0.0, 0.0, 31.179]], "elements": ["O", "O", "O", "O", "O", "O", "O", "O", "O", "Hf", "Hf", "Hf", "O", "O", "O", "Hf", "Hf", "Hf", "Hf", "Hf", "Hf", "O", "O", "O", "Hf", "Hf", "Hf", "O", "O", "O", "O", "O", "O", "O", "O", "O", "O", "O", "O", "O", "O", "O", "O", "O", "O", "Hf", "Hf", "Hf", "O", "O", "O", "Hf", "Hf", "Hf", "Hf", "Hf", "Hf", "O", "O", "O", "Hf", "Hf", "Hf", "O", "O", "O", "O", "O", "O", "O", "O", "O", "O", "O", "O", "O", "O", "O", "O", "O", "O", "Hf", "Hf", "Hf", "O", "O", "O", "Hf", "Hf", "Hf", "Hf", "Hf", "Hf", "O", "O", "O", "Hf", "Hf", "Hf", "O", "O", "O", "O", "O", "O", "O", "O", "O", "Sb", "Sb", "Sb", "Sb", "Sb", "Sb", "Sb", "Sb", "Sb", "Sb", "Sb", "Sb", "Sb", "Sb", "Sb", "Sb", "Sb", "Sb", "Sb", "Sb", "Sb", "Sb", "Sb", "Sb", "Sb", "Sb", "Sb", "Sb", "Sb", "Sb", "Sb", "Sb", "Sb", "Sb", "Sb", "Sb", "Sb", "Sb", "Sb", "Sb", "Sb", "Sb", "Sb", "Sb", "Sb", "Sb", "Sb", "Sb"], "positions_angstrom": [[-8.479, 8.103, 5.5], [-1.777, 8.103, 5.5], [-15.182, 8.103, 5.5], [-5.531, 8.955, 5.941], [-2.051, 2.442, 5.941], [-12.233, 8.955, 5.941], [-10.218, 5.781, 6.031], [-3.516, 5.781, 6.031], [-13.698, 12.294, 6.031], [-3.534, 8.015, 6.378], [-0.054, 1.502, 6.378], [-10.236, 8.015, 6.378], [-6.609, 3.618, 6.38], [0.093, 3.618, 6.38], [-10.089, 10.131, 6.38], [-8.599, 4.388, 6.647], [-1.897, 4.388, 6.647], [-12.079, 10.902, 6.647], [-5.298, 5.097, 6.925], [1.404, 5.097, 6.925], [-12.0, 5.097, 6.925], [-7.236, 5.974, 6.684], [-0.534, 5.974, 6.684], [-13.938, 5.974, 6.684], [-7.126, 8.026, 6.936], [-3.646, 1.513, 6.936], [-13.828, 8.026, 6.936], [-7.328, 10.174, 7.434], [-3.848, 3.661, 7.434], [-14.03, 10.174, 7.434], [-5.13, 7.061, 7.64], [1.572, 7.061, 7.64], [-11.832, 7.061, 7.64], [-9.065, 7.959, 7.983], [-2.363, 7.959, 7.983], [-15.767, 7.959, 7.983], [-8.364, 4.091, 8.615], [-1.662, 4.091, 8.615], [-11.844, 10.605, 8.615], [-5.583, 4.788, 8.985], [1.119, 4.788, 8.985], [-12.285, 4.788, 8.985], [-6.85, 8.24, 9.221], [-3.37, 1.727, 9.221], [-13.552, 8.24, 9.221], [-7.094, 10.426, 9.527], [-3.614, 3.913, 9.527], [-13.796, 10.426, 9.527], [-10.112, 5.942, 9.63], [-3.41, 5.942, 9.63], [-13.592, 12.456, 9.63], [-5.354, 6.828, 9.787], [1.348, 6.828, 9.787], [-12.056, 6.828, 9.787], [-8.824, 7.497, 9.957], [-2.122, 7.497, 9.957], [-15.526, 7.497, 9.957], [-4.054, 8.401, 10.117], [-0.589, 1.884, 10.118], [-10.763, 8.408, 10.114], [-7.102, 3.923, 10.228], [-0.409, 3.908, 10.241], [-10.58, 10.44, 10.22], [-7.297, 6.091, 10.548], [-0.6, 6.085, 10.569], [-14.008, 6.091, 10.529], [-8.59, 9.537, 10.772], [-5.106, 3.023, 10.783], [-15.302, 9.546, 10.789], [-9.031, 3.744, 11.149], [-2.337, 3.732, 11.17], [-12.518, 10.275, 11.147], [-5.102, 6.41, 11.805], [1.573, 6.408, 11.827], [-11.808, 6.414, 11.796], [-9.034, 7.245, 12.131], [-2.319, 7.259, 12.123], [-15.748, 7.264, 12.107], [-6.83, 4.19, 12.333], [-0.144, 4.164, 12.37], [-10.32, 10.7, 12.325], [-7.078, 6.329, 12.767], [-0.418, 6.322, 12.746], [-13.74, 6.334, 12.766], [-6.947, 8.363, 13.04], [-3.462, 1.827, 13.114], [-13.621, 8.385, 12.995], [-8.876, 9.242, 12.808], [-5.398, 2.742, 12.828], [1.326, 2.732, 12.845], [-8.802, 3.432, 13.12], [-2.102, 3.417, 13.17], [-12.254, 9.951, 13.103], [-10.802, 4.219, 13.388], [-4.101, 4.222, 13.41], [-14.279, 10.742, 13.42], [-3.927, 6.346, 13.404], [2.856, 6.339, 13.338], [-10.636, 6.32, 13.43], [-3.987, 8.561, 13.658], [-0.47, 1.979, 13.711], [-10.679, 8.56, 13.669], [-8.613, 5.376, 13.823], [-1.936, 5.398, 13.798], [-12.136, 11.93, 13.772], [-5.712, 6.288, 14.314], [0.967, 6.195, 14.371], [-12.457, 6.241, 14.279], [-2.158, 3.224, 16.434], [1.558, 5.794, 16.313], [-6.22, 4.806, 16.33], [-2.668, 7.363, 16.536], [-10.35, 6.54, 16.572], [-6.59, 9.003, 16.488], [-14.596, 8.171, 16.432], [-10.796, 10.607, 16.491], [-0.046, 7.56, 17.915], [0.473, 3.488, 17.773], [-4.145, 9.246, 18.088], [-3.718, 5.1, 17.939], [-8.222, 10.821, 17.986], [-7.714, 6.741, 17.874], [-12.257, 12.501, 18.003], [-12.001, 8.456, 17.956], [-1.238, 5.34, 20.388], [-0.738, 1.269, 20.388], [-5.459, 6.968, 20.388], [-4.959, 2.897, 20.388], [-9.68, 8.596, 20.388], [-9.18, 4.525, 20.388], [-13.901, 10.224, 20.388], [-13.401, 6.154, 20.388], [-2.312, 3.168, 21.898], [1.41, 5.611, 21.898], [-6.533, 4.797, 21.898], [-2.811, 7.239, 21.898], [-10.754, 6.425, 21.898], [-7.032, 8.868, 21.898], [-14.975, 8.054, 21.898], [-11.253, 10.496, 21.898], [-0.164, 7.511, 24.169], [0.336, 3.44, 24.169], [-4.385, 9.139, 24.169], [-3.885, 5.068, 24.169], [-8.606, 10.767, 24.169], [-8.106, 6.696, 24.169], [-12.827, 12.396, 24.169], [-12.327, 8.325, 24.169], [-1.238, 5.34, 25.68], [-0.738, 1.269, 25.68], [-5.459, 6.968, 25.68], [-4.959, 2.897, 25.68], [-9.68, 8.596, 25.68], [-9.18, 4.525, 25.68], [-13.901, 10.224, 25.68], [-13.401, 6.154, 25.68]]}, "structure_relaxed_by_DFT": {"cell_angstrom": [[3.222, 6.513, 0.0], [-16.884, 6.513, 0.0], [0.0, 0.0, 31.179]], "elements": ["O", "O", "O", "O", "O", "O", "O", "O", "O", "Hf", "Hf", "Hf", "O", "O", "O", "Hf", "Hf", "Hf", "Hf", "Hf", "Hf", "O", "O", "O", "Hf", "Hf", "Hf", "O", "O", "O", "O", "O", "O", "O", "O", "O", "O", "O", "O", "O", "O", "O", "O", "O", "O", "Hf", "Hf", "Hf", "O", "O", "O", "Hf", "Hf", "Hf", "Hf", "Hf", "Hf", "O", "O", "O", "Hf", "Hf", "Hf", "O", "O", "O", "O", "O", "O", "O", "O", "O", "O", "O", "O", "O", "O", "O", "O", "O", "O", "Hf", "Hf", "Hf", "O", "O", "O", "Hf", "Hf", "Hf", "Hf", "Hf", "Hf", "O", "O", "O", "Hf", "Hf", "Hf", "O", "O", "O", "O", "O", "O", "O", "O", "O", "Sb", "Sb", "Sb", "Sb", "Sb", "Sb", "Sb", "Sb", "Sb", "Sb", "Sb", "Sb", "Sb", "Sb", "Sb", "Sb", "Sb", "Sb", "Sb", "Sb", "Sb", "Sb", "Sb", "Sb", "Sb", "Sb", "Sb", "Sb", "Sb", "Sb", "Sb", "Sb", "Sb", "Sb", "Sb", "Sb", "Sb", "Sb", "Sb", "Sb", "Sb", "Sb", "Sb", "Sb", "Sb", "Sb", "Sb", "Sb"], "positions_angstrom": [[-8.479, 8.103, 5.5], [-1.777, 8.103, 5.5], [-15.182, 8.103, 5.5], [-5.531, 8.955, 5.941], [-2.051, 2.442, 5.941], [-12.233, 8.955, 5.941], [-10.218, 5.781, 6.031], [-3.516, 5.781, 6.031], [-13.698, 12.294, 6.031], [-3.534, 8.015, 6.378], [-0.054, 1.502, 6.378], [-10.236, 8.015, 6.378], [-6.609, 3.618, 6.38], [0.093, 3.618, 6.38], [-10.089, 10.131, 6.38], [-8.599, 4.388, 6.647], [-1.897, 4.388, 6.647], [-12.079, 10.902, 6.647], [-5.298, 5.097, 6.925], [1.404, 5.097, 6.925], [-12.0, 5.097, 6.925], [-7.236, 5.974, 6.684], [-0.534, 5.974, 6.684], [-13.938, 5.974, 6.684], [-7.126, 8.026, 6.936], [-3.646, 1.513, 6.936], [-13.828, 8.026, 6.936], [-7.328, 10.174, 7.434], [-3.848, 3.661, 7.434], [-14.03, 10.174, 7.434], [-5.13, 7.061, 7.64], [1.572, 7.061, 7.64], [-11.832, 7.061, 7.64], [-9.065, 7.959, 7.983], [-2.363, 7.959, 7.983], [-15.767, 7.959, 7.983], [-8.364, 4.091, 8.615], [-1.662, 4.091, 8.615], [-11.844, 10.605, 8.615], [-5.583, 4.788, 8.985], [1.119, 4.788, 8.985], [-12.285, 4.788, 8.985], [-6.85, 8.24, 9.221], [-3.37, 1.727, 9.221], [-13.552, 8.24, 9.221], [-7.094, 10.426, 9.527], [-3.614, 3.913, 9.527], [-13.796, 10.426, 9.527], [-10.112, 5.942, 9.63], [-3.41, 5.942, 9.63], [-13.592, 12.456, 9.63], [-5.354, 6.828, 9.787], [1.348, 6.828, 9.787], [-12.056, 6.828, 9.787], [-8.824, 7.497, 9.957], [-2.122, 7.497, 9.957], [-15.526, 7.497, 9.957], [-4.063, 8.4, 10.108], [-0.598, 1.883, 10.106], [-10.774, 8.406, 10.11], [-7.108, 3.918, 10.233], [-0.409, 3.902, 10.244], [-10.584, 10.44, 10.22], [-7.305, 6.088, 10.521], [-0.61, 6.082, 10.541], [-14.02, 6.086, 10.498], [-8.601, 9.538, 10.756], [-5.114, 3.021, 10.772], [-15.309, 9.547, 10.771], [-9.036, 3.754, 11.132], [-2.341, 3.739, 11.144], [-12.52, 10.296, 11.128], [-5.102, 6.352, 11.764], [1.581, 6.349, 11.787], [-11.81, 6.337, 11.752], [-9.053, 7.239, 12.101], [-2.339, 7.254, 12.101], [-15.77, 7.262, 12.082], [-6.837, 4.174, 12.32], [-0.151, 4.136, 12.354], [-10.331, 10.678, 12.312], [-7.079, 6.315, 12.749], [-0.427, 6.303, 12.727], [-13.744, 6.318, 12.75], [-6.948, 8.357, 12.915], [-3.463, 1.819, 13.022], [-13.609, 8.376, 12.838], [-8.885, 9.238, 12.801], [-5.404, 2.738, 12.832], [1.324, 2.719, 12.852], [-8.81, 3.414, 13.122], [-2.104, 3.395, 13.16], [-12.265, 9.93, 13.093], [-10.816, 4.196, 13.386], [-4.104, 4.206, 13.391], [-14.284, 10.705, 13.443], [-3.922, 6.333, 13.372], [2.846, 6.334, 13.324], [-10.634, 6.302, 13.4], [-4.022, 8.54, 13.6], [-0.5, 1.957, 13.676], [-10.708, 8.522, 13.615], [-8.624, 5.374, 13.78], [-1.943, 5.382, 13.762], [-12.153, 11.922, 13.718], [-5.719, 6.305, 14.26], [0.926, 6.189, 14.297], [-12.473, 6.254, 14.234], [-2.125, 3.175, 16.362], [1.574, 5.708, 16.241], [-6.191, 4.717, 16.256], [-2.566, 7.341, 16.411], [-10.261, 6.544, 16.48], [-6.499, 8.961, 16.352], [-14.566, 8.166, 16.261], [-10.669, 10.586, 16.328], [0.012, 7.5, 17.854], [0.528, 3.394, 17.698], [-4.067, 9.189, 18.019], [-3.669, 5.08, 17.824], [-8.097, 10.798, 17.873], [-7.611, 6.712, 17.776], [-12.191, 12.463, 17.795], [-11.863, 8.468, 17.837], [-1.236, 5.332, 20.197], [-0.736, 1.261, 20.197], [-5.457, 6.96, 20.197], [-4.957, 2.89, 20.197], [-9.678, 8.589, 20.197], [-9.178, 4.518, 20.197], [-13.899, 10.217, 20.197], [-13.399, 6.146, 20.197], [-2.31, 3.161, 21.708], [1.412, 5.604, 21.708], [-6.531, 4.789, 21.708], [-2.809, 7.232, 21.708], [-10.752, 6.418, 21.708], [-7.03, 8.86, 21.708], [-14.973, 8.046, 21.708], [-11.251, 10.488, 21.708], [-0.162, 7.503, 23.979], [0.338, 3.432, 23.979], [-4.383, 9.132, 23.979], [-3.883, 5.061, 23.979], [-8.604, 10.76, 23.979], [-8.104, 6.689, 23.979], [-12.825, 12.388, 23.979], [-12.325, 8.318, 23.979], [-1.236, 5.332, 25.489], [-0.736, 1.261, 25.489], [-5.457, 6.96, 25.489], [-4.957, 2.89, 25.489], [-9.678, 8.589, 25.489], [-9.178, 4.518, 25.489], [-13.899, 10.217, 25.489], [-13.399, 6.146, 25.489]]}, "run_times": ["search of a film's placings with PET-MAD (156 atoms): 119 s on 16 vCPUs (AMD EPYC).", "r²SCAN+rVV10 relaxation of a slab, 5 runs (48 to 156 atoms): 35 to 827 s each on 16 vCPUs (AMD EPYC, Intel Xeon).", "r²SCAN+rVV10 levels of a slab (156 atoms): 224 s on 16 vCPUs (AMD EPYC)."]}